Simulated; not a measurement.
{"series": "A free film of ZrO2 with faces that come from the fluorite cube's {111}, 3 layers of cations thick, at its crystal's own lattice, with 4 × (O replaced by 2 F) on each face of the cell", "what_changes": "the phase and its face", "about": "These values are gathered from the members' own records, and the series may have further members that aren't given here. A pair of members is compared in the methods that have both. The methods disagree on it if two put it in opposite orders, each by more than any stated margin, and it's otherwise too close to tell if one is within that margin. Signs are counted likewise. A percentage is null where the mean size is within the margin. Agreement between methods doesn't show that they're right.", "quantities": [{"quantity": "the mean surface energy of its two faces, against free HF and H2O at 0 K, in J/m²", "methods_and_checks": ["Single points, in VASP unless another code is named, on r²SCAN+rVV10 structures that the learned potential PET-MAD searched, at 0 K with static nuclei. One-shot HSE06 is HSE06's energy and levels on r²SCAN+rVV10's orbitals, without self-consistency. It hasn't been checked against measurements. A search with twice the effort, from another seed, found a lower form, by over 0.02 J/m², in 3 of 34 films with an ending or moved ions that keep their phase. The largest gain was 0.09 J/m², or 8% of their mean surface energy. The records give the forms so found, but a film with no such start may have missed as much."], "members": [{"member": "monoclinic (P2₁/c), (-111)", "r²SCAN+rVV10": -1.205, "r²SCAN": -1.304, "PBEsol": -1.049, "LDA": -1.289, "one-shot HSE06": -1.063, "HSE06": -1.072}, {"member": "monoclinic (P2₁/c), (111)", "note": "It was cut through a plane of cations, which left at least one face grooved or stepped, with its outer plane only partly filled. Its layers here are equal groups of cations in order of their heights as cut, and one may span two planes. It's so thin that our marks say little about its phase. It lies on another cut of the crystal than the one that breaks the fewest bonds, on which it ended higher or left its phase. Like films may lie on either cut, and a difference between them can be mainly due to that. The bare film that its change counts from lies on another cut of the crystal, so that change includes rearranging the film from one cut to the other. Its cut leaves two unlike faces.", "r²SCAN+rVV10": -0.902, "r²SCAN": -1.07, "PBEsol": -0.86, "LDA": -0.907, "one-shot HSE06": -0.979, "HSE06": -0.985}, {"member": "polar orthorhombic (Pca2₁), (111)", "note": "A film that we count as having left this phase is 0.15 J/m² lower in r²SCAN+rVV10. Its faces have over 11 μC/cm² of uncancelled charge. Any faces with which it leaves its phase are passed over, so its faces needn't be those that it has at other thicknesses. The lowest form with which it passes our marks differs from those of the like films of HfO2 and Hf0.5Zr0.5O2."}, {"member": "tetragonal (P4₂/nmc), (101)", "note": "It was cut through a plane of cations, which left at least one face grooved or stepped, with its outer plane only partly filled. Its layers here are equal groups of cations in order of their heights as cut, and one may span two planes. It's so thin that our marks say little about its phase. It lies on another cut of the crystal than the one that breaks the fewest bonds, on which it ended higher or left its phase. Like films may lie on either cut, and a difference between them can be mainly due to that. The bare film that its change counts from lies on another cut of the crystal, so that change includes rearranging the film from one cut to the other.", "r²SCAN+rVV10": -1.151, "r²SCAN": -1.334, "PBEsol": -1.108, "LDA": -1.178, "one-shot HSE06": -1.238, "HSE06": -1.242}], "agreement": {"margin": 0.02, "all methods": {"on_each_member's_sign": {"agree": 3, "disagree": 0}, "on_each_pair's_order": {"agree": 2, "disagree": 1}}, "r²SCAN against r²SCAN+rVV10": {"on_each_member's_sign": {"agree": 3, "disagree": 0}, "on_each_pair's_order": {"agree": 2, "disagree": 1}, "mean_difference": -0.15, "mean_absolute_difference_as_percent_of_the_mean_size": 13.8, "mean_absolute_difference_in_changes_between_members_as_percent_of_their_mean_size": 27.7}, "PBEsol against r²SCAN+rVV10": {"on_each_member's_sign": {"agree": 3, "disagree": 0}, "on_each_pair's_order": {"agree": 2, "disagree": 1}, "mean_difference": 0.0803, "mean_absolute_difference_as_percent_of_the_mean_size": 7.4, "mean_absolute_difference_in_changes_between_members_as_percent_of_their_mean_size": 37.6}, "LDA against r²SCAN+rVV10": {"on_each_member's_sign": {"agree": 3, "disagree": 0}, "on_each_pair's_order": {"agree": 3, "disagree": 0}, "mean_difference": -0.0387, "mean_absolute_difference_as_percent_of_the_mean_size": 3.6, "mean_absolute_difference_in_changes_between_members_as_percent_of_their_mean_size": 26.1}, "one-shot HSE06 against r²SCAN+rVV10": {"on_each_member's_sign": {"agree": 3, "disagree": 0}, "on_each_pair's_order": {"agree": 2, "disagree": 1}, "mean_difference": -0.00733, "mean_absolute_difference_as_percent_of_the_mean_size": 9.4, "mean_absolute_difference_in_changes_between_members_as_percent_of_their_mean_size": 75.6}, "HSE06 against r²SCAN+rVV10": {"on_each_member's_sign": {"agree": 3, "disagree": 0}, "on_each_pair's_order": {"agree": 2, "disagree": 1}, "mean_difference": -0.0137, "mean_absolute_difference_as_percent_of_the_mean_size": 9.4, "mean_absolute_difference_in_changes_between_members_as_percent_of_their_mean_size": 73.9}}}, {"quantity": "the film's energy over the compound's usual crystal, against free HF and H2O at 0 K, in meV per cation", "methods_and_checks": ["Single points, in VASP unless another code is named, on r²SCAN+rVV10 structures that the learned potential PET-MAD searched, at 0 K with static nuclei. One-shot HSE06 is HSE06's energy and levels on r²SCAN+rVV10's orbitals, without self-consistency. It hasn't been checked against measurements. A search with twice the effort, from another seed, found a lower form, by over 0.02 J/m², in 3 of 34 films with an ending or moved ions that keep their phase. The largest gain was 0.09 J/m², or 8% of their mean surface energy. The records give the forms so found, but a film with no such start may have missed as much."], "members": [{"member": "monoclinic (P2₁/c), (-111)", "r²SCAN+rVV10": -556.3, "r²SCAN": -602.0, "PBEsol": -484.4, "LDA": -595.2, "one-shot HSE06": -490.9, "HSE06": -494.9}, {"member": "monoclinic (P2₁/c), (111)", "note": "It was cut through a plane of cations, which left at least one face grooved or stepped, with its outer plane only partly filled. Its layers here are equal groups of cations in order of their heights as cut, and one may span two planes. It's so thin that our marks say little about its phase. It lies on another cut of the crystal than the one that breaks the fewest bonds, on which it ended higher or left its phase. Like films may lie on either cut, and a difference between them can be mainly due to that. The bare film that its change counts from lies on another cut of the crystal, so that change includes rearranging the film from one cut to the other. Its cut leaves two unlike faces.", "r²SCAN+rVV10": -463.6, "r²SCAN": -550.1, "PBEsol": -442.0, "LDA": -466.3, "one-shot HSE06": -503.2, "HSE06": -506.2}, {"member": "polar orthorhombic (Pca2₁), (111)", "note": "A film that we count as having left this phase is 0.15 J/m² lower in r²SCAN+rVV10. Its faces have over 11 μC/cm² of uncancelled charge. Any faces with which it leaves its phase are passed over, so its faces needn't be those that it has at other thicknesses. The lowest form with which it passes our marks differs from those of the like films of HfO2 and Hf0.5Zr0.5O2.", "r²SCAN+rVV10": -431.5, "r²SCAN": -476.4, "PBEsol": -361.5, "LDA": -464.6, "one-shot HSE06": -362.0, "HSE06": -366.4}, {"member": "tetragonal (P4₂/nmc), (101)", "note": "It was cut through a plane of cations, which left at least one face grooved or stepped, with its outer plane only partly filled. Its layers here are equal groups of cations in order of their heights as cut, and one may span two planes. It's so thin that our marks say little about its phase. It lies on another cut of the crystal than the one that breaks the fewest bonds, on which it ended higher or left its phase. Like films may lie on either cut, and a difference between them can be mainly due to that. The bare film that its change counts from lies on another cut of the crystal, so that change includes rearranging the film from one cut to the other.", "r²SCAN+rVV10": -483.6, "r²SCAN": -551.1, "PBEsol": -445.6, "LDA": -502.6, "one-shot HSE06": -489.1, "HSE06": -492.4}], "agreement": {"margin": 3.0, "all methods": {"on_each_member's_sign": {"agree": 4, "disagree": 0}, "on_each_pair's_order": {"agree": 2, "disagree": 2, "too_close_to_tell": 2}}, "r²SCAN against r²SCAN+rVV10": {"on_each_member's_sign": {"agree": 4, "disagree": 0}, "on_each_pair's_order": {"agree": 5, "disagree": 0, "too_close_to_tell": 1}, "mean_difference": -61.2, "mean_absolute_difference_as_percent_of_the_mean_size": 12.6, "mean_absolute_difference_in_changes_between_members_as_percent_of_their_mean_size": 37.2}, "PBEsol against r²SCAN+rVV10": {"on_each_member's_sign": {"agree": 4, "disagree": 0}, "on_each_pair's_order": {"agree": 6, "disagree": 0}, "mean_difference": 50.4, "mean_absolute_difference_as_percent_of_the_mean_size": 10.4, "mean_absolute_difference_in_changes_between_members_as_percent_of_their_mean_size": 46.4}, "LDA against r²SCAN+rVV10": {"on_each_member's_sign": {"agree": 4, "disagree": 0}, "on_each_pair's_order": {"agree": 5, "disagree": 0, "too_close_to_tell": 1}, "mean_difference": -23.4, "mean_absolute_difference_as_percent_of_the_mean_size": 4.8, "mean_absolute_difference_in_changes_between_members_as_percent_of_their_mean_size": 31.1}, "one-shot HSE06 against r²SCAN+rVV10": {"on_each_member's_sign": {"agree": 4, "disagree": 0}, "on_each_pair's_order": {"agree": 3, "disagree": 2, "too_close_to_tell": 1}, "mean_difference": 22.5, "mean_absolute_difference_as_percent_of_the_mean_size": 9.3, "mean_absolute_difference_in_changes_between_members_as_percent_of_their_mean_size": 101.0}, "HSE06 against r²SCAN+rVV10": {"on_each_member's_sign": {"agree": 4, "disagree": 0}, "on_each_pair's_order": {"agree": 3, "disagree": 2, "too_close_to_tell": 1}, "mean_difference": 18.8, "mean_absolute_difference_as_percent_of_the_mean_size": 9.2, "mean_absolute_difference_in_changes_between_members_as_percent_of_their_mean_size": 99.7}}}, {"quantity": "the film's gap, in eV", "methods_and_checks": ["Single points, in VASP unless another code is named, on r²SCAN+rVV10 structures that the learned potential PET-MAD searched, at 0 K with static nuclei. One-shot HSE06 is HSE06's energy and levels on r²SCAN+rVV10's orbitals, without self-consistency. The crystals' ionisation energies in HSE06, one-shot or self-consistent, against 9 from photoemission on oxides and GaN: 7% off on average (our mark is 10%), and 3 are too large in size; the changes between them are 71% off (mark 50%), and 24 of 27 go the right way. This missed our marks. A search with twice the effort, from another seed, found a lower form, by over 0.02 J/m², in 3 of 34 films with an ending or moved ions that keep their phase. The largest gain was 0.09 J/m², or 8% of their mean surface energy. The records give the forms so found, but a film with no such start may have missed as much. One-shot gaps are wider than self-consistent ones by 10% in TiO2, 32% in CeO2, and within 5% of them in our other compounds that had both."], "members": [{"member": "monoclinic (P2₁/c), (-111)", "r²SCAN+rVV10": 4.84, "one-shot HSE06": 6.08, "HSE06": 5.99}, {"member": "monoclinic (P2₁/c), (111)", "note": "It was cut through a plane of cations, which left at least one face grooved or stepped, with its outer plane only partly filled. Its layers here are equal groups of cations in order of their heights as cut, and one may span two planes. It's so thin that our marks say little about its phase. It lies on another cut of the crystal than the one that breaks the fewest bonds, on which it ended higher or left its phase. Like films may lie on either cut, and a difference between them can be mainly due to that. The bare film that its change counts from lies on another cut of the crystal, so that change includes rearranging the film from one cut to the other. Its cut leaves two unlike faces.", "r²SCAN+rVV10": 4.86, "one-shot HSE06": 6.11, "HSE06": 6.01}, {"member": "polar orthorhombic (Pca2₁), (111)", "note": "A film that we count as having left this phase is 0.15 J/m² lower in r²SCAN+rVV10. Its faces have over 11 μC/cm² of uncancelled charge. Any faces with which it leaves its phase are passed over, so its faces needn't be those that it has at other thicknesses. The lowest form with which it passes our marks differs from those of the like films of HfO2 and Hf0.5Zr0.5O2.", "r²SCAN+rVV10": 4.7, "one-shot HSE06": 5.96, "HSE06": 5.86}, {"member": "tetragonal (P4₂/nmc), (101)", "note": "It was cut through a plane of cations, which left at least one face grooved or stepped, with its outer plane only partly filled. Its layers here are equal groups of cations in order of their heights as cut, and one may span two planes. It's so thin that our marks say little about its phase. It lies on another cut of the crystal than the one that breaks the fewest bonds, on which it ended higher or left its phase. Like films may lie on either cut, and a difference between them can be mainly due to that. The bare film that its change counts from lies on another cut of the crystal, so that change includes rearranging the film from one cut to the other.", "r²SCAN+rVV10": 5.08, "one-shot HSE06": 6.33, "HSE06": 6.23}], "agreement": {"margin": 0.05, "all methods": {"on_each_member's_sign": {"agree": 4, "disagree": 0}, "on_each_pair's_order": {"agree": 5, "disagree": 0, "too_close_to_tell": 1}}, "one-shot HSE06 against r²SCAN+rVV10": {"on_each_member's_sign": {"agree": 4, "disagree": 0}, "on_each_pair's_order": {"agree": 5, "disagree": 0, "too_close_to_tell": 1}, "mean_difference": 1.25, "mean_absolute_difference_as_percent_of_the_mean_size": 25.7, "mean_absolute_difference_in_changes_between_members_as_percent_of_their_mean_size": 5.2}, "HSE06 against r²SCAN+rVV10": {"on_each_member's_sign": {"agree": 4, "disagree": 0}, "on_each_pair's_order": {"agree": 5, "disagree": 0, "too_close_to_tell": 1}, "mean_difference": 1.15, "mean_absolute_difference_as_percent_of_the_mean_size": 23.7, "mean_absolute_difference_in_changes_between_members_as_percent_of_their_mean_size": 2.6}}}, {"quantity": "the crystal's ionisation energy through the film's faces, as their mean, in eV", "methods_and_checks": ["Single points, in VASP unless another code is named, on r²SCAN+rVV10 structures that the learned potential PET-MAD searched, at 0 K with static nuclei. One-shot HSE06 is HSE06's energy and levels on r²SCAN+rVV10's orbitals, without self-consistency. The crystals' ionisation energies in HSE06, one-shot or self-consistent, against 9 from photoemission on oxides and GaN: 7% off on average (our mark is 10%), and 3 are too large in size; the changes between them are 71% off (mark 50%), and 24 of 27 go the right way. This missed our marks. A search with twice the effort, from another seed, found a lower form, by over 0.02 J/m², in 3 of 34 films with an ending or moved ions that keep their phase. The largest gain was 0.09 J/m², or 8% of their mean surface energy. The records give the forms so found, but a film with no such start may have missed as much. One-shot gaps are wider than self-consistent ones by 10% in TiO2, 32% in CeO2, and within 5% of them in our other compounds that had both."], "members": [{"member": "monoclinic (P2₁/c), (-111)", "r²SCAN+rVV10": 9.51, "one-shot HSE06": 10.23, "HSE06": 10.37}, {"member": "monoclinic (P2₁/c), (111)", "note": "It was cut through a plane of cations, which left at least one face grooved or stepped, with its outer plane only partly filled. Its layers here are equal groups of cations in order of their heights as cut, and one may span two planes. It's so thin that our marks say little about its phase. It lies on another cut of the crystal than the one that breaks the fewest bonds, on which it ended higher or left its phase. Like films may lie on either cut, and a difference between them can be mainly due to that. The bare film that its change counts from lies on another cut of the crystal, so that change includes rearranging the film from one cut to the other. Its cut leaves two unlike faces.", "r²SCAN+rVV10": 9.0, "one-shot HSE06": 9.73, "HSE06": 9.83}, {"member": "polar orthorhombic (Pca2₁), (111)", "note": "A film that we count as having left this phase is 0.15 J/m² lower in r²SCAN+rVV10. Its faces have over 11 μC/cm² of uncancelled charge. Any faces with which it leaves its phase are passed over, so its faces needn't be those that it has at other thicknesses. The lowest form with which it passes our marks differs from those of the like films of HfO2 and Hf0.5Zr0.5O2."}, {"member": "tetragonal (P4₂/nmc), (101)", "note": "It was cut through a plane of cations, which left at least one face grooved or stepped, with its outer plane only partly filled. Its layers here are equal groups of cations in order of their heights as cut, and one may span two planes. It's so thin that our marks say little about its phase. It lies on another cut of the crystal than the one that breaks the fewest bonds, on which it ended higher or left its phase. Like films may lie on either cut, and a difference between them can be mainly due to that. The bare film that its change counts from lies on another cut of the crystal, so that change includes rearranging the film from one cut to the other.", "r²SCAN+rVV10": 8.93, "one-shot HSE06": 9.65, "HSE06": 9.77}], "agreement": {"margin": 0.05, "all methods": {"on_each_member's_sign": {"agree": 3, "disagree": 0}, "on_each_pair's_order": {"agree": 3, "disagree": 0}}, "one-shot HSE06 against r²SCAN+rVV10": {"on_each_member's_sign": {"agree": 3, "disagree": 0}, "on_each_pair's_order": {"agree": 3, "disagree": 0}, "mean_difference": 0.723, "mean_absolute_difference_as_percent_of_the_mean_size": 7.9, "mean_absolute_difference_in_changes_between_members_as_percent_of_their_mean_size": 1.7}, "HSE06 against r²SCAN+rVV10": {"on_each_member's_sign": {"agree": 3, "disagree": 0}, "on_each_pair's_order": {"agree": 3, "disagree": 0}, "mean_difference": 0.843, "mean_absolute_difference_as_percent_of_the_mean_size": 9.2, "mean_absolute_difference_in_changes_between_members_as_percent_of_their_mean_size": 5.2}}}, {"quantity": "the energy of the change from the bare film, against free HF and H2O at 0 K, in eV for each (O replaced by 2 F)", "methods_and_checks": ["Single points, in VASP unless another code is named, on r²SCAN+rVV10 structures that the learned potential PET-MAD searched, at 0 K with static nuclei. One-shot HSE06 is HSE06's energy and levels on r²SCAN+rVV10's orbitals, without self-consistency. It hasn't been checked against measurements. A search with twice the effort, from another seed, found a lower form, by over 0.02 J/m², in 3 of 34 films with an ending or moved ions that keep their phase. The largest gain was 0.09 J/m², or 8% of their mean surface energy. The records give the forms so found, but a film with no such start may have missed as much."], "members": [{"member": "monoclinic (P2₁/c), (-111)", "r²SCAN+rVV10": -1.776, "r²SCAN": -1.694, "PBEsol": -1.477, "LDA": -1.79, "one-shot HSE06": -1.461, "HSE06": -1.466}, {"member": "monoclinic (P2₁/c), (111)", "note": "It was cut through a plane of cations, which left at least one face grooved or stepped, with its outer plane only partly filled. Its layers here are equal groups of cations in order of their heights as cut, and one may span two planes. It's so thin that our marks say little about its phase. It lies on another cut of the crystal than the one that breaks the fewest bonds, on which it ended higher or left its phase. Like films may lie on either cut, and a difference between them can be mainly due to that. The bare film that its change counts from lies on another cut of the crystal, so that change includes rearranging the film from one cut to the other. Its cut leaves two unlike faces.", "r²SCAN+rVV10": -1.883, "r²SCAN": -1.845, "PBEsol": -1.639, "LDA": -1.857, "one-shot HSE06": -1.701, "HSE06": -1.705}, {"member": "polar orthorhombic (Pca2₁), (111)", "note": "A film that we count as having left this phase is 0.15 J/m² lower in r²SCAN+rVV10. Its faces have over 11 μC/cm² of uncancelled charge. Any faces with which it leaves its phase are passed over, so its faces needn't be those that it has at other thicknesses. The lowest form with which it passes our marks differs from those of the like films of HfO2 and Hf0.5Zr0.5O2.", "r²SCAN+rVV10": -1.786, "r²SCAN": -1.712, "PBEsol": -1.501, "LDA": -1.8, "one-shot HSE06": -1.488, "HSE06": -1.494}, {"member": "tetragonal (P4₂/nmc), (101)", "note": "It was cut through a plane of cations, which left at least one face grooved or stepped, with its outer plane only partly filled. Its layers here are equal groups of cations in order of their heights as cut, and one may span two planes. It's so thin that our marks say little about its phase. It lies on another cut of the crystal than the one that breaks the fewest bonds, on which it ended higher or left its phase. Like films may lie on either cut, and a difference between them can be mainly due to that. The bare film that its change counts from lies on another cut of the crystal, so that change includes rearranging the film from one cut to the other.", "r²SCAN+rVV10": -1.844, "r²SCAN": -1.817, "PBEsol": -1.625, "LDA": -1.834, "one-shot HSE06": -1.694, "HSE06": -1.696}], "agreement": {"margin": 0.03, "all methods": {"on_each_member's_sign": {"agree": 4, "disagree": 0}, "on_each_pair's_order": {"agree": 4, "disagree": 0, "too_close_to_tell": 2}}, "r²SCAN against r²SCAN+rVV10": {"on_each_member's_sign": {"agree": 4, "disagree": 0}, "on_each_pair's_order": {"agree": 4, "disagree": 0, "too_close_to_tell": 2}, "mean_difference": 0.0553, "mean_absolute_difference_as_percent_of_the_mean_size": 3.0, "mean_absolute_difference_in_changes_between_members_as_percent_of_their_mean_size": 53.0}, "PBEsol against r²SCAN+rVV10": {"on_each_member's_sign": {"agree": 4, "disagree": 0}, "on_each_pair's_order": {"agree": 4, "disagree": 0, "too_close_to_tell": 2}, "mean_difference": 0.262, "mean_absolute_difference_as_percent_of_the_mean_size": 14.4, "mean_absolute_difference_in_changes_between_members_as_percent_of_their_mean_size": 74.1}, "LDA against r²SCAN+rVV10": {"on_each_member's_sign": {"agree": 4, "disagree": 0}, "on_each_pair's_order": {"agree": 4, "disagree": 0, "too_close_to_tell": 2}, "mean_difference": 0.002, "mean_absolute_difference_as_percent_of_the_mean_size": 0.9, "mean_absolute_difference_in_changes_between_members_as_percent_of_their_mean_size": 38.0}, "one-shot HSE06 against r²SCAN+rVV10": {"on_each_member's_sign": {"agree": 4, "disagree": 0}, "on_each_pair's_order": {"agree": 4, "disagree": 0, "too_close_to_tell": 2}, "mean_difference": 0.236, "mean_absolute_difference_as_percent_of_the_mean_size": 13.0, "mean_absolute_difference_in_changes_between_members_as_percent_of_their_mean_size": 161.2}, "HSE06 against r²SCAN+rVV10": {"on_each_member's_sign": {"agree": 4, "disagree": 0}, "on_each_pair's_order": {"agree": 4, "disagree": 0, "too_close_to_tell": 2}, "mean_difference": 0.232, "mean_absolute_difference_as_percent_of_the_mean_size": 12.7, "mean_absolute_difference_in_changes_between_members_as_percent_of_their_mean_size": 158.3}}}, {"quantity": "the mean surface stress, in N/m", "methods_and_checks": ["Single points, in VASP unless another code is named, on r²SCAN+rVV10 structures that the learned potential PET-MAD searched, at 0 K with static nuclei. One-shot HSE06 is HSE06's energy and levels on r²SCAN+rVV10's orbitals, without self-consistency. It hasn't been checked against measurements. A search with twice the effort, from another seed, found a lower form, by over 0.02 J/m², in 3 of 34 films with an ending or moved ions that keep their phase. The largest gain was 0.09 J/m², or 8% of their mean surface energy. The records give the forms so found, but a film with no such start may have missed as much."], "members": [{"member": "monoclinic (P2₁/c), (-111)", "r²SCAN+rVV10": -0.77}, {"member": "monoclinic (P2₁/c), (111)", "note": "It was cut through a plane of cations, which left at least one face grooved or stepped, with its outer plane only partly filled. Its layers here are equal groups of cations in order of their heights as cut, and one may span two planes. It's so thin that our marks say little about its phase. It lies on another cut of the crystal than the one that breaks the fewest bonds, on which it ended higher or left its phase. Like films may lie on either cut, and a difference between them can be mainly due to that. The bare film that its change counts from lies on another cut of the crystal, so that change includes rearranging the film from one cut to the other. Its cut leaves two unlike faces.", "r²SCAN+rVV10": 0.19}, {"member": "polar orthorhombic (Pca2₁), (111)", "note": "A film that we count as having left this phase is 0.15 J/m² lower in r²SCAN+rVV10. Its faces have over 11 μC/cm² of uncancelled charge. Any faces with which it leaves its phase are passed over, so its faces needn't be those that it has at other thicknesses. The lowest form with which it passes our marks differs from those of the like films of HfO2 and Hf0.5Zr0.5O2."}, {"member": "tetragonal (P4₂/nmc), (101)", "note": "It was cut through a plane of cations, which left at least one face grooved or stepped, with its outer plane only partly filled. Its layers here are equal groups of cations in order of their heights as cut, and one may span two planes. It's so thin that our marks say little about its phase. It lies on another cut of the crystal than the one that breaks the fewest bonds, on which it ended higher or left its phase. Like films may lie on either cut, and a difference between them can be mainly due to that. The bare film that its change counts from lies on another cut of the crystal, so that change includes rearranging the film from one cut to the other.", "r²SCAN+rVV10": -0.89}]}]}